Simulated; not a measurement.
{"formula": "NaCu(SO4)F", "space_group": "C2/c", "property": "band gap", "method": {"name": "HSE06, without phonons or spin–orbit coupling", "program": "dft", "known_error": "In our tests on nine magnetic oxides of copper, HSE06's gap was always wider than the measured one, by 1.4 eV on average."}, "notes": ["HSE06's band edges were sought on its k-mesh, at points where the ground state's bands lie at or near their edges, and where its own levels pointed to a narrower gap. So a place that symmetry doesn't fix is usually taken from those bands, and is only rough.", "Excitations within a partly filled d shell can absorb light far below this gap.", "Coordinates of k are in the reciprocal axes of the conventional cell.", "The remaining notes are on the crystal's structure and ground state.", "r²SCAN can choose the wrong magnetic order, or give one to a crystal that really has none."], "values": {"band_gap_eV": 4.36, "gap_type": "indirect, but nearly direct", "valence_top_at": "near k = (0.67, 0, −0.67)", "conduction_bottom_at": "zone-boundary point k = (0.5, 0.5, −0.5)", "least_direct_gap_eV": 4.39, "least_direct_gap_at": "near k = (0.67, 0, −0.67)", "sizes_of_the_largest_moments_within_atomic_spheres_μB": {"Cu": 0.8}}, "structure": {"cell": {"a": 6.784, "b": 8.517, "c": 6.839, "beta": 109.41}, "sites": [["Na", "4e", 0, 0.3508, 0.25], ["Cu", "4a", 0, 0, 0], ["S", "4e", 0, 0.6985, 0.25], ["O", "8f", 0.1148, 0.1982, 0.6453], ["O", "8f", 0.1488, 0.4006, 0.9059], ["F", "4e", 0, 0.0926, 0.25]], "relaxed_in": "r²SCAN", "starting_structure": "a calculated one from the Materials Project"}, "ground_state": {"method": "r²SCAN", "program": "dft", "energy_above_hull_meV_per_atom": 0, "band_gap_eV": 1.65, "magnetic_order": "antiferromagnetic"}, "run_times": {"this_property": ["HSE06 single point with band energies (16 atoms, 45 k-points, bands at 7 k-points, spin-polarised): 53 s on 16 vCPUs (AMD EPYC)."]}}